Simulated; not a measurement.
{"formula": "CaMg3Ni8", "space_group": "R3m", "property": "electric field gradients and quadrupole couplings", "method": {"name": "r²SCAN", "program": "our DFT code", "known_error": "In our tests on 74 crystals, none a known magnet or with a U, 83 quadrupole couplings lay typically 10% from the measured ones, but small ones can be far off, and in four salts with nearly degenerate d orbitals Fe's Mössbauer splittings were mostly 1.6 to 3 times too large."}, "notes": ["The gradients are for atoms at rest. Vzz is the tensor's principal value of largest size. A coupling is the size of eQVzz/h, for the isotope's tabulated quadrupole moment Q (Stone, IAEA, INDC(NDS)-0833, 2021). A site's number counts its element's sites in the structure's order.", "The gradient at Ni1, Ni2, Ni3 and Ni4 is less sure than the known error says. In our repeats of gradients over 0.3 × 10²¹ V/m² that passed our other checks, our DFT code's and VASP's sizes differed by over a quarter at 17 of 48 sites of Ni and 12 of 44 of Ir, against 4% of all others.", "The gradients are those of the magnetic state, whose order, uneven filling of the orbitals or slight distortion can give a site a gradient or an asymmetry that the structure's symmetry forbids. Where it makes a site's atoms differ, the largest is given. An NQR line leaves out the hyperfine field of that order, which would split it."], "caution": "Some of these results are doubtful; see the notes after them.", "values": {"sites": {"Ca": {"Vzz_1e21_V_per_m2": -0.22, "asymmetry": 0.0, "isotope": "43Ca", "quadrupole_coupling_size_MHz": 0.214, "highest_NQR_line_MHz": 0.046}, "Mg1": {"Vzz_1e21_V_per_m2": 0.0}, "Mg2": {"Vzz_1e21_V_per_m2": 0.0}, "Mg3": {"Vzz_1e21_V_per_m2": 0.18, "asymmetry": 0.0, "Vzz_axis": "along c (towards a neighbouring Mg)", "isotope": "25Mg", "quadrupole_coupling_size_MHz": 0.884, "highest_NQR_line_MHz": 0.265}, "Ni1": {"Vzz_1e21_V_per_m2": -3.05, "asymmetry": 0.0, "isotope": "61Ni", "quadrupole_coupling_size_MHz": 12.0, "highest_NQR_line_MHz": 5.98}, "Ni2": {"Vzz_1e21_V_per_m2": -1.3, "asymmetry": 0.0, "isotope": "61Ni", "quadrupole_coupling_size_MHz": 5.1, "highest_NQR_line_MHz": 2.55}, "Ni3": {"Vzz_1e21_V_per_m2": -2.29, "asymmetry": 0.05, "isotope": "61Ni", "quadrupole_coupling_size_MHz": 8.98, "highest_NQR_line_MHz": 4.49}, "Ni4": {"Vzz_1e21_V_per_m2": -2.1, "asymmetry": 0.04, "isotope": "61Ni", "quadrupole_coupling_size_MHz": 8.24, "highest_NQR_line_MHz": 4.12}}}, "structure": {"cell": {"a": 4.837, "c": 23.794}, "sites": [["Ca", "3a", 0, 0, 0], ["Mg", "3a", 0, 0, 0.1274], ["Mg", "3a", 0, 0, 0.499], ["Mg", "3a", 0, 0, 0.6204], ["Ni", "3a", 0, 0, 0.3118], ["Ni", "3a", 0, 0, 0.8124], ["Ni", "9b", 0.1657, 0.8343, 0.398], ["Ni", "9b", 0.1685, 0.8315, 0.8936]], "relaxed_in": "r²SCAN", "starting_structure": "a calculated one, made by putting other elements into a structure from the Materials Project or the Crystallography Open Database and relaxing it with the learned potential PET-OMat"}, "ground_state": {"method": "r²SCAN", "program": "our DFT code", "energy_above_hull_meV_per_atom": 11, "magnetic_order": "ferromagnetic", "kind_of_order_is_decided_in_this_method": false}, "notes_on_the_results": {"notes": ["At Mg1 and Mg2, Vzz is under 0.005 in size, and is counted as zero.", "At Ca, Ni1, Ni2, Ni3 and Ni4, a coarser mesh of k-points may change the gradient by up to a quarter, or by 0.04 × 10²¹ V/m² where it is small.", "The remaining notes are on the crystal's structure and ground state.", "The magnetic order is undecided, since the lowest states are too close to rank with confidence. DFT often gives a metal weak moments that the real one lacks, so this one's may not be real."]}, "run_times": {"this_property": ["Our DFT code, r²SCAN single point with electric field gradients, 2 runs (12 atoms, spin-polarised): 48 s (500 k-points) and 64 s (1,323 k-points) on 16 vCPUs (AMD EPYC)."]}}